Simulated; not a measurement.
{"formula": "Nb2CrMn", "space_group": "Fm-3m", "property": "relaxed structure and formation energy", "method": {"name": "r²SCAN", "program": "dft", "known_error": "On magnetic metals in our tests, it missed measured formation enthalpies by 0.08 eV per atom and volumes by 2% on average. Its competing phases and elements may have used any of our builds. Put on one zero, their energies agreed within 0.13 meV per atom in nine of ten, but about one magnetic run in fifty ended in another state."}, "notes": ["A learned potential took the relaxation's first steps, and DFT finished it. No distortion of lower symmetry was looked for, except any that an order of spins or orbitals brings, so the crystal may be unstable against one.", "The hull is built from a list of measured and predicted phases of these elements, in the same method. Most of those were relaxed by a learned potential and then loosely by DFT, which in a few left the potential's cell as it was.", "In our tests the cohesive energies of 22 transition metals missed by 0.4 eV per atom on average, and a compound carries its elements' errors in proportion.", "The states at the Fermi level are averaged over about 0.1 eV.", "The formation energy is relative to bcc Nb, antiferromagnetic bcc Cr and antiferromagnetic δ-Mn (lower in r²SCAN than its usual form).", "Our list of phases has no other structure of this formula, so none was compared.", "r²SCAN puts the magnetic metals Cr, Fe and Co too low in energy beside many of their compounds, so one that has been made can seem unstable, most of all where that element is among its competing phases. In our tests, the formation energies of CoSb, Co₂P, Zr₂Co, HfCo₂, FeGe, FeSi and Cr₃Si lay about 0.1 to 0.2 eV per atom above measured ones, but those of Pt's alloys with Cr or Fe (CrPt₃, FePt, FePt₃ and Fe₃Pt) lay about as far below.", "r²SCAN can give a metal moments that are too large, or that the real one lacks, and can choose the wrong order."], "values": {"formation_energy_eV_per_atom": 0.091, "energy_above_hull_meV_per_atom": 105, "cohesive_energy_eV_per_atom": 4.8, "band_gap_eV": 0.0, "states_at_fermi_level_per_eV_per_atom": 0.44, "unenhanced_sommerfeld_coefficient_mJ_per_K2_per_mol_of_atoms": 1.04, "density_g_per_cm3": 8.36, "volume_Å3_per_atom": 14.53, "magnetic_order": "ferromagnetic", "kind_of_order_is_decided_in_this_method": true, "net_moment_μB_per_formula_unit": 0.69, "dimensions_of_bonding": 3, "is_polar": false, "nearest_neighbours_Å": {"Nb–Cr": 2.66, "Nb–Mn": 2.66}, "neighbours": {"Nb": "4 Cr at 2.66 Å, 4 Mn at 2.66 Å and 6 Nb at 3.07 Å", "Cr": "8 Nb at 2.66 Å and 6 Mn at 3.07 Å", "Mn": "8 Nb at 2.66 Å and 6 Cr at 3.07 Å"}, "lowest_mixture_of_other_formulas": [{"formula": "NbMn2", "space_group": "Ama2", "share_of_atoms": 0.375, "formation_energy_eV_per_atom": -0.037}, {"formula": "Nb", "share_of_atoms": 0.375}, {"formula": "Cr", "share_of_atoms": 0.25}], "energy_above_that_mixture_meV_per_atom": 105}, "structure": {"cell": {"a": 6.149}, "sites": [["Nb", "8c", 0.25, 0.25, 0.25], ["Cr", "4a", 0, 0, 0], ["Mn", "4b", 0.5, 0.5, 0.5]], "relaxed_in": "r²SCAN", "before_relaxation": {"source": "a calculated one from the Alexandria database", "space_group": "Fm-3m", "cell": {"a": 6.175}, "sites": [["Nb", "8c", 0.25, 0.25, 0.25], ["Cr", "4a", 0, 0, 0], ["Mn", "4b", 0.5, 0.5, 0.5]]}}, "notes_on_the_results": {"notes": ["The relaxed crystal is itself among the listed phases, one built by analogy with a form of V₂CrMn."]}, "run_times": {"relaxation_and_ground_state": ["The learned potential PET-OMat, first guess at the structure, which DFT may not use (4 atoms): 6 s on 4 vCPUs (AMD EPYC).", "r²SCAN single point, 15 runs: from 4 s (4 atoms, 8×8×8 k-mesh, light settings) to 25 s (8 atoms, 256 k-points, spin-polarised, light settings) on 4 vCPUs (Intel Xeon), summing to 2.6 min.", "r²SCAN relaxation, 4 runs (4 atoms): from 8 s (9×9×9 k-mesh, 4 steps) to 16 s (8×8×8 k-mesh, spin-polarised, 6 steps) on 4 vCPUs (Intel Xeon), summing to 49 s.", "r²SCAN relaxation, 3 runs (spin-polarised): from 8 s (4 atoms, 15×15×15 k-mesh, 4 steps) to 11 s (8 atoms, 360 k-points, 6 steps) on 16 vCPUs (AMD EPYC), summing to 29 s.", "r²SCAN single point (4 atoms, 8×8×8 k-mesh, spin-polarised, light settings): 11 s on 4 vCPUs (Intel Xeon).", "r²SCAN relaxation (8 atoms, 360 k-points, spin-polarised, 6 steps): 1.7 min on 16 vCPUs (Intel Xeon).", "r²SCAN single point with band energies (4 atoms, 15×15×15 k-mesh, bands at 132 k-points, spin-polarised): 20 s on 4 vCPUs (Intel Xeon).", "Together these used 52 vCPU-minutes."]}}